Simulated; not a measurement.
{"formula": "BaYGe4N7", "space_group": "P6_3mc", "property": "piezoelectric response", "method": {"name": "r²SCAN, from the Berry phases and stresses of strained cells, the Born charges and the vibrations at Γ, at 0 K", "program": "dft", "known_error": "In our tests of r²SCAN on three crystals like wurtzite, d₃₃ was 2 to 20% from the measured one, and a soft crystal's coefficients, or those whose electrons' and atoms' parts largely cancel, can be much further off."}, "notes": ["The coefficients are the independent ones of one domain, in Voigt's notation, with x along a and y in the plane of a and b. e is for a held strain, and d for a free crystal. Both change sign in the inverted crystal.", "The remaining notes are on the crystal's structure and ground state.", "The gap in r²SCAN is typically 20 to 30% too narrow, by our tests."], "structure": {"cell": {"a": 6.288, "c": 10.272}, "sites": [["Ba", "2b", "1/3", "2/3", 0], ["Y", "2b", "1/3", "2/3", 0.3724], ["Ge", "2a", 0, 0, 0.448], ["Ge", "6c", 0.1734, 0.8266, 0.6828], ["N", "2a", 0, 0, 0.2563], ["N", "6c", 0.1581, 0.8419, 0.5053], ["N", "6c", 0.4933, 0.5067, 0.7398]], "relaxed_in": "r²SCAN", "starting_structure": "a guess, made by putting other elements into another crystal's structure, and relaxing or resizing it with learned potentials"}, "values": {"largest_longitudinal_e_C_per_m2": 0.35, "largest_longitudinal_d_pC_per_N": 1.7, "largest_shear_d_pC_per_N": 2.2, "size_of_hydrostatic_d_pC_per_N": 0.2, "largest_longitudinal_g_mV_m_per_N": 13.2, "largest_thickness_coupling_k2_percent": 0.3, "largest_shear_thickness_coupling_k2_percent": 0.4, "largest_clamped_film_e31f_C_per_m2": 0.31, "largest_harvesting_figure_GPa": 0.74, "e_C_per_m2": {"e15": -0.04, "e31": -0.21, "e33": 0.35}, "d_pC_per_N": {"d15": -0.4, "d31": -1.0, "d33": 1.7}, "elastic_constants_GPa": {"C11": 280, "C12": 98.2, "C13": 90.3, "C33": 299, "C44": 88.9}}, "ground_state": {"method": "r²SCAN", "program": "dft", "energy_above_hull_meV_per_atom": 0, "magnetic_order": "none"}, "notes_on_the_results": {"notes": ["The longitudinal e is largest in size along c, at +0.35 C/m². Of that, +0.68 comes from the electrons with the atoms held, and −0.33 from the atoms' shifts, to which the vibration at 580 cm⁻¹ (90% N, by kinetic energy) gives −0.55.", "A plate's most nearly longitudinal thickness vibration has a coupling k² of up to 0.3%, with the plate's normal along c. Along it, the static permittivity with the cell held is 14.7, and the stiffness against stretching is 299 GPa. A shear thickness vibration's k² is up to 0.4%, with the normal along any direction 34° from c. Its motion is along (x, y, z) = (0.85, 0.00, −0.53) if the normal lies between x and z, with an e of 0.21 C/m² in size and a stiffness at zero field of 97.9 GPa. The static permittivity along that normal is 15.1.", "In a film that its substrate holds in the plane, the transverse coefficient e₃₁,f, which is the charge on its faces for a stretch in the plane, is up to 0.31 C/m² in size, with the film's normal along c. With that normal, e₃₁,f is −0.31 C/m² for any stretch in the plane. Of the −0.31, −0.57 comes from the electrons with the atoms held, and +0.26 from the atoms' shifts, to which the vibration at 580 cm⁻¹ (90% N, by kinetic energy) gives +0.21. The harvesting figure e₃₁,f²/ε is up to 0.74 GPa, with the normal along c, where the film's relative permittivity is 14.8.", "In size, the largest longitudinal d is 1.7 pC/N, along c. The largest voltage coefficient g of a plate with electrodes on its faces, which is d over the free crystal's permittivity, both along its normal, is 13.2 mV m/N, along c. The largest shear coefficient of any cut is 2.2 pC/N in size, with the field along any direction 34° from c, and the shear in a plane that contains the field. The hydrostatic coefficient, which is the polarisation that an equal pressure on all sides gives, is 0.2 pC/N in size. For a field along the polar axis, in whichever sense gives the larger result, the least of the three principal strain coefficients is −1.0 pC/N."]}, "run_times": {"this_property": ["r²SCAN DFPT Γ-point phonons, permittivity and Born charges with their ground state (26 atoms, 75 k-points, further k-points of its own for the field's response): 3.2 min on 16 vCPUs (Intel Xeon).", "r²SCAN single point with Berry-phase polarisation, 3 runs (26 atoms, 144 k-points): 51 to 52 s each on 4 vCPUs (Intel Xeon), summing to 2.6 min.", "r²SCAN single point with Berry-phase polarisation, 2 runs (26 atoms, 144 k-points): 18 to 65 s each on 16 vCPUs.", "Together these used 84 vCPU-minutes."]}}